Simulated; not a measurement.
{"step": "Al(Me-amd)Cl2* → Al(Me-amd)Cl* + Cl*", "abbreviations": {"Me-amd": "N,N'-dimethylacetamidinate, C4H9N2"}, "face": "RhAl(110)", "about": "Part of a network of reactions for the thermal atomic layer deposition of RhAl on itself. The slab was cut from the crystal at rev-vdW-DF2's lattice (a = 2.990 Å), and is 6.4 Å thick, with its lowest 50% of atoms held and Al and Rh outermost. In rev-vdW-DF2 it had the lowest surface energy of 8 endings of 5 low-index faces that aren't polar, each in its smallest cell, at chemical potentials midway between those of the film's equilibria with its two neighbouring solids. In rev-vdW-DF2's tests of this slab with Cl, CO and an adatom, a finer k-mesh than the energies' moved an energy of adsorption by up to 0.04 eV (2.3%), a wider cell (where the site was the same) by 0.009 eV (0.5%), and more held layers by 0.06 eV (3.7%), where the percentages are of those energies' mean size.", "method": "Plane-wave PAW DFT in our DFT code. rev-vdW-DF2 made the structures and vibrations, from starts that learned potentials proposed, and r²SCAN+rVV10, optB88-vdW and RPBE are single points on those structures. optB88-vdW is close kin to rev-vdW-DF2, so their agreement shows little, and RPBE has no dispersion, so it binds large fragments too weakly. A star marks what is adsorbed. Each fragment is alone in its cell on a clean face, where a film that grows is crowded and rough. Energies are electronic, with no zero-point energy unless they say so. The slab is Al32Rh32, with its lowest 32 atoms held, in a cell of 1.01 nm² by 25 Å, with a dipole correction. Its k-mesh is 2×2 shifted for structures and 3×3 for energies, which are extrapolated from a Gaussian smearing of 0.2 eV. Each energy had a search for lower electronic states. rev-vdW-DF2's also tested for a magnet, and the other methods have spin only where it found one. Wavenumbers are with the slab held still, so by the reduced mass the stretch of a bond to one of its atoms is too low, by up to about half where that atom is much the lighter. Reactants and products are each at their lowest found, and apart, from runs that aren't among those timed here. Free molecules and solids were relaxed in rev-vdW-DF2 too, in cells and meshes of their own, and each method has one cutoff for them and the slab. Atoms count as bonded within 1.22 times the sum of their covalent radii plus 0.1 Å, and hollows of different stacking aren't told apart.", "search": "The learned potential PET-MAD began 18 scans and 40 guesses with the bonds half made, and refined the lowest, which it also tried at 24 other places. Another learned potential climbed from 32 copies of the lowest tops. DFT tried 3 of the lowest paths, and a lower one may exist. Moves between sites and conformers are taken to be faster than the step. One calculator jumped between all these structures, which is the likely cause of any warning on its trajectory's energy.", "known_errors": ["Against 15 barriers of small molecules on Ru, Rh, Ir and NiAl, derived from measurements (three are those of functionals that match molecular beams, one of them RPBE), the mean absolute error was 0.41 eV (46% of the mean size) in rev-vdW-DF2, 0.50 (55%) in r²SCAN+rVV10, 0.35 (39%) in optB88-vdW and 0.16 (18%) in RPBE. On average rev-vdW-DF2 put the 7 from the gas 0.56 eV (77%) too low, the 5 splittings on the surface 0.29 eV (31%) too low and the 3 recombinations 0.28 eV (22%) too high. In rev-vdW-DF2, 29 differences between them of over 0.2 eV (0.87 on average) were 58% off, and 86% had the right sign. So rev-vdW-DF2 missed our pass mark (0.2 eV and 25%, with differences under 50% off and 85% right in sign). RPBE met it. Trends between faces are barely tested. No measured case had a halogen, a precursor or a large ligand, or was on Mo or a silicide.", "In all 26 whole reactions that were checked against tabulated enthalpies (of metal halides, carbonyls and RuO₄), all four methods put the way from the gaseous precursor to the film too far uphill, by a mean 1.6 to 1.9 eV a molecule (47% to 57% of the mean size). Their spread doesn't show this error, and how it's shared among the steps is unknown.", "A random 162 steps were searched again on PET-MAD alone, about three times as hard and from another seed. In rev-vdW-DF2 its top was over 0.1 eV lower (about 14% of a typical barrier) in 24, and that much higher in 11. Only 10 of the lower ones were converged saddles that lead to the products, and those were at most 0.5 eV lower.", "As a test of the program alone, VASP made r²SCAN+rVV10 single points on the same structures for 1099 steps of smaller fragments without spin. Its barriers differed from our DFT code's by a mean 0.004 eV (0.6% of their mean size), and by at most 0.03."], "outcome": "The top is a saddle that was converged on DFT's forces, with a negative curvature along its mode. DFT relaxations from its two sides gave the structures before and after it. Those could stop at 0.05 eV/Å, so either may be a shelf and no true minimum.", "top_above_the_reactants_eV": {"rev-vdW-DF2": 0.07, "r²SCAN+rVV10": 0.04, "optB88-vdW": 0.1, "RPBE": 0.07, "range": "0.06 eV, of values near zero (0.06 eV without RPBE)"}, "top_above_the_free_molecule_eV": {"rev-vdW-DF2": -1.75, "r²SCAN+rVV10": -2.02, "optB88-vdW": -1.76, "RPBE": 0.15, "range": "2.17 eV, 153% of their mean size (0.27 eV without RPBE)", "signs": "differ, but only by RPBE's"}, "reaction_energy_eV": {"rev-vdW-DF2": -0.12, "r²SCAN+rVV10": -0.11, "optB88-vdW": -0.12, "RPBE": -0.39, "range": "0.28 eV, 151% of their mean size (0.01 eV without RPBE)", "signs": "agree"}, "rates": {"about": "By transition-state theory, at kT/h over the highest in free energy of the top and the two sides, with no tunnelling, diffusion or count of equivalent paths. Where two fragments meet, a constant is per site, and is to be multiplied by both coverages. The adsorbate's atoms vibrate harmonically on a rigid slab, with imaginary modes and those under 50 cm⁻¹ raised to that, which understates the entropy of what is loosely bound.", "°C": [200, 300, 400], "forward": {"rev-vdW-DF2_zero_point_change_to_the_top_eV": -0.02, "rev-vdW-DF2_prefactor_over_the_top_at_300_°C_per_s": "1.2e+13", "log10_rate_constant_per_s": {"rev-vdW-DF2": [12.6, 12.7, 12.8], "r²SCAN+rVV10": [12.8, 12.9, 13.0], "optB88-vdW": [12.2, 12.4, 12.5], "RPBE": [12.6, 12.7, 12.8], "range": [0.6, 0.5, 0.5], "range_without_RPBE": [0.6, 0.5, 0.5]}}, "backward": {"rev-vdW-DF2_zero_point_change_to_the_top_eV": 0.01, "rev-vdW-DF2_prefactor_over_the_top_at_300_°C_per_s": "5.8e+11", "log10_rate_constant_per_s": {"rev-vdW-DF2": [9.7, 10.0, 10.3], "r²SCAN+rVV10": [10.1, 10.3, 10.6], "optB88-vdW": [9.4, 9.8, 10.1], "RPBE": [6.9, 7.7, 8.3], "range": [3.2, 2.6, 2.3], "range_without_RPBE": [0.7, 0.5, 0.5]}}, "from_the_gas": {"about": "Of an ideal gas that is trapped at every collision, and then either leaves or takes this step, on 15 sites a nm².", "collisions_per_site_and_s_at_10_Pa": [6000.0, 5400.0, 5000.0], "log10_chance_per_collision": {"rev-vdW-DF2": [0.0, 0.0, 0.0], "r²SCAN+rVV10": [0.0, 0.0, 0.0], "optB88-vdW": [0.0, 0.0, 0.0], "RPBE": [-9.3, -8.9, -8.6], "range": [9.3, 8.9, 8.6], "range_without_RPBE": [0.0, 0.0, 0.0]}}}, "in_rev-vdW-DF2": {"apart": {"Al(Me-amd)Cl2*": "Al to 2 Al and 2 Rh; N to 1 Rh; N to 1 Al; Cl to 1 Al", "Al(Me-amd)Cl*": "Al to 1 Al and 1 Rh; N to 1 Al", "Cl*": "Cl to 1 Al and 2 Rh"}, "along_the_path": {"before": {"eV_against_the_top_on_the_structures_mesh": -0.11, "parting_Al1–Cl18_Å": 2.29, "bonded": "Al to 2 Al and 2 Rh; N to 1 Al; N to 1 Rh; Cl to 1 Al"}, "top": {"eV_against_the_top_on_the_structures_mesh": 0.0, "parting_Al1–Cl18_Å": 2.97, "bonded": "Al to 2 Al and 2 Rh; N to 1 Al; N to 1 Rh; Cl to 1 Al and 1 Rh"}, "after": {"eV_against_the_top_on_the_structures_mesh": -0.22, "parting_Al1–Cl18_Å": 3.8, "bonded": "Al to 1 Al and 1 Rh; N to 1 Al; Cl to 1 Al and 2 Rh"}}, "at_the_top": {"bonds_to_the_slab_Å": {"Al1–Rh(s)": [2.36, 3.02], "Al1–Al(s)": [2.94, 3.04], "N6–Al(s)": [2.03], "N12–Rh(s)": [2.38], "Cl18–Al(s)": [2.42], "Cl18–Rh(s)": [2.65]}, "own_bonds_Å": {"C2–N6": 1.47, "N6–C7": 1.33, "C7–C8": 1.5, "Al1–N12": 1.99, "C7–N12": 1.38, "N12–C13": 1.47, "Al1–Cl17": 2.15}, "bader_charge_e": -0.27, "bader_charges_e": {"Al1": 2.07, "C2": 0.31, "N6": -1.37, "C7": 0.95, "C8": 0.01, "N12": -1.28, "C13": 0.31, "Cl17": -0.82, "Cl18": -0.71}, "work_function_eV": {"clean": 5.05, "with_it": 4.21}, "d_band_centre_of_the_bonded_atoms_when_clean_eV": -1.61, "largest_move_of_a_slab_atom_Å": 0.25, "wavenumbers_cm-1": "42i 49 55 66 72 84 88 112 132 144 169 184 203 206 224 259 292 314 330 387 419 501 528 538 594 802 933 1000 1018 1083 1097 1114 1134 1138 1315 1347 1374 1400 1407 1418 1432 1434 1450 1452 1501 2903 2919 2946 2962 2983 2995 3012 3024 3065", "structure_Å": "Al1 0.00 0.00 2.04; C2 3.30 -1.61 2.98; H3 2.93 -1.69 4.01; H4 3.14 -2.56 2.46; H5 4.39 -1.42 2.99; N6 2.58 -0.57 2.24; C7 2.39 0.61 2.82; C8 3.18 1.06 4.01; H9 4.09 0.47 4.13; H10 2.57 0.95 4.93; H11 3.45 2.12 3.91; N12 1.39 1.40 2.31; C13 1.11 2.66 3.02; H14 0.19 3.10 2.61; H15 0.95 2.48 4.10; H16 1.92 3.39 2.88; Cl17 -0.44 -0.62 4.05; Cl18 -2.27 1.92 2.03; Al(s) -1.17 1.64 -0.11; Al(s) 2.30 -0.84 0.25; Rh(s) 1.41 1.65 -0.05; Rh(s) -0.30 -0.78 -0.17; Rh(s) -3.76 1.73 -0.15"}}, "notes": ["No barrier was sought between the gas and its adsorbed state."], "run_times": ["a search for a fragment's poses with the learned potential PET-MAD (82 atoms): 693 s on 16 vCPUs (Intel Xeon).", "a search for a step's saddles with the learned potential PET-MAD (82 atoms): 671 s on 16 vCPUs (Intel Xeon).", "rev-vdW-DF2 search for a saddle and its ends in our DFT code, with the learned potential PET-MAD choosing the steps (82 atoms): 540 s on 16 vCPUs (AMD EPYC).", "rev-vdW-DF2 relaxation of a slab in our DFT code (64 atoms): 21 s on 16 vCPUs (AMD EPYC).", "rev-vdW-DF2 single point on a slab in our DFT code, with a search for lower electronic states, 3 runs (64 to 82 atoms): 12 to 636 s each on 16 vCPUs (AMD EPYC, Intel Xeon).", "r²SCAN+rVV10 single point on a slab in our DFT code, with a search for lower electronic states, 2 runs (64 to 82 atoms): 72 to 242 s each on 16 vCPUs (AMD EPYC, Intel Xeon).", "optB88-vdW single point on a slab in our DFT code, with a search for lower electronic states, 2 runs (64 to 82 atoms): 21 to 33 s each on 16 vCPUs (AMD EPYC).", "RPBE single point on a slab in our DFT code, with a search for lower electronic states, 2 runs (64 to 82 atoms): 18 to 25 s each on 16 vCPUs (AMD EPYC).", "searches for saddles and their ends with a learned potential, and not DFT (82 atoms): 18 s on one shared H100.", "rev-vdW-DF2 force constants of an adsorbate by finite differences in our DFT code, 3 runs (82 atoms): 385 to 548 s each on 16 vCPUs (AMD EPYC, Intel Xeon)."]}